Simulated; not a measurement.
{"formula": "LaYNi10", "space_group": "Pmmm", "property": "magnetic ground state among collinear orders", "method": {"name": "r²SCAN", "program": "dft", "known_error": "On metals of V to Ni other than oxides and halides in our tests, it told rightly whether a magnet has a net moment or is an antiferromagnet in 82 of 96, made strong magnets' net moments 14% too large on average, and gave moments to 13 of 22 that have no magnetic order. Its competing phases and elements may have used any of our builds. Put on one zero, their energies agreed within 0.13 meV per atom in nine of ten, but about one magnetic run in fifty ended in another state."}, "notes": ["The moments are spins alone, and a site's is that within a sphere whose radius is about 0.4 of its atom's shortest bond.", "A label such as Ni1 counts that element's sites, in the structure's order.", "Moments that are too large can reverse the polarisation's sign, as they do in iron.", "In our tests r²SCAN made most magnetic metals' net moments too large, a few by over half. A weak moment can be several times too large, and even a large one may not be real."], "caution": "Some of these results are doubtful; see the notes after them.", "values": {"magnetic_order": "ferromagnetic", "kind_of_order_is_decided_in_this_method": true, "net_moment_μB_per_formula_unit": 3.62, "magnetisation_T": 0.26, "site_moments_μB": {"La": -0.08, "Y": -0.07, "Ni1": 0.51, "Ni2": 0.47, "Ni3": 0.4, "Ni4": 0.38, "Ni5": 0.5}, "spin_polarisation_at_fermi_level_percent": -55, "list_of_orders": [{"order": "parallel spins", "energy_meV_per_magnetic_atom": 0}, {"order": "no moments", "energy_meV_per_magnetic_atom": 28}]}, "structure": {"cell": {"a": 3.924, "b": 4.9, "c": 8.498}, "sites": [["La", "1a", 0, 0, 0], ["Y", "1g", 0, 0.5, 0.5], ["Ni", "1d", 0.5, 0, 0.5], ["Ni", "1f", 0.5, 0.5, 0], ["Ni", "2q", 0, 0, 0.3367], ["Ni", "2r", 0, 0.5, 0.1707], ["Ni", "4v", 0.5, 0.2538, 0.2562]], "relaxed_in": "r²SCAN", "starting_structure": "a calculated one from the Materials Project"}, "ground_state": {"method": "r²SCAN", "program": "dft", "energy_above_hull_meV_per_atom": 2}, "notes_on_the_results": {"notes": ["By their coarse meshes of k-points, the list's energies can be several meV off.", "The polarisation is averaged over about 0.1 eV, and is negative since it favours the minority spin.", "This is the lowest state found from ten collinear starts. The list's distances and energies, per Ni, are from rougher runs with fewer k-points, on the structure relaxed from parallel spins. With the two compared states relaxed and with the full k-points, the best other state lies 28 meV per Ni higher."]}}